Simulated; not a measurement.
{"formula": "Li2PdBr5", "space_group": "Cmcm", "property": "plasma frequency and Fermi velocity", "method": {"name": "r²SCAN+rVV10", "program": "The DFT code and BoltzTraP2 26.3.1", "known_error": "In our tests on 28 metals, its plasma frequencies missed the measured ones by 13% in the median and were mostly too high, most of all in the magnets Fe and FeSn, at 1.7 and 2.6 times the measured."}, "notes": ["BoltzTraP2 interpolated the bands from 684 irreducible k-points. The sums over the Fermi surface are at 300 K, without spin–orbit coupling. The plasma frequency is Drude's, unscreened. All electrons are taken to have one mean free path λ, which isn't calculated. Correlations that make electrons heavier are left out."], "caution": "Some of these results are doubtful; see the notes after them.", "values": {"plasma_frequency_eV": 2.37, "rms_fermi_velocity_1e5_m_per_s": 8.49, "resistivity_times_mean_free_path_1e-16_ohm_m2": 74.0, "lowest_plasma_frequency_eV": 0.16, "highest_plasma_frequency_eV": 4.08, "resistivity_times_mean_free_path_along_best_axis_1e-16_ohm_m2": 25.0, "resistivity_times_mean_free_path_along_worst_axis_1e-16_ohm_m2": null}, "structure": {"cell": {"a": 5.335, "b": 12.808, "c": 12.005}, "sites": [["Li", "8f", 0, 0.178, 0.0644], ["Pd", "4c", 0, 0.7994, 0.25], ["Br", "4c", 0, 0.2915, 0.25], ["Br", "8f", 0, 0.0614, 0.6104], ["Br", "8f", 0, 0.3334, 0.5958]], "relaxed_in": "r²SCAN+rVV10", "starting_structure": "a calculated one from the Alexandria database"}, "ground_state": {"method": "r²SCAN+rVV10", "program": "dft", "energy_above_hull_meV_per_atom": 34, "magnetic_order": "none"}, "notes_on_the_results": {"notes": ["The plasma frequency is 4.08 eV along a, 0.40 along c and 0.16 along b, with a root mean square of 2.37. On their own k-mesh, these sums have 0.077 states per eV and atom at the Fermi level.", "The resistivity times λ is 25.0 × 10⁻¹⁶ Ω m² along a, 2500 along c and 15000 along b, with a harmonic mean of 74.0. A product of over 999 isn't given as a value, since it is only rough, and the k-mesh's noise can make it far too low.", "A plasma frequency under 0.2 eV may be mostly the k-mesh's noise.", "Its free electrons move almost only along one direction. Such a metal often opens a gap by a Peierls distortion, which needs a larger cell or less symmetry than the relaxation allows.", "The remaining notes are on the crystal's structure and ground state.", "In our runs, under 1% of the halogen-rich crystals that began from a measured structure were metals without moments. So the real crystal may distort, split its valences or take moments, and have a gap, though HSE06 seldom opened one in such a metal's own structure."]}, "run_times": {"this_property": ["r²SCAN+rVV10 single point with band energies, 7 runs (16 atoms, 108 k-points): from 7 s (bands at 50 k-points) to 69 s (bands at 684 k-points) on 16 vCPUs, summing to 3.2 min.", "BoltzTraP2, band interpolation and Boltzmann transport, 4 runs (16 atoms, 3 bands): from 3 s (50 irreducible k-points) to 4 s (684 irreducible k-points) on 4 vCPUs (AMD EPYC), summing to 14 s.", "Together these used 52 vCPU-minutes."]}}